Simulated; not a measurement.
{"formula": "Sr2Zn6Si3", "space_group": "P-62m", "property": "plasma frequency and Fermi velocity", "method": {"name": "r²SCAN", "program": "The DFT code and BoltzTraP2 26.3.1", "known_error": "In our tests on 28 metals, its plasma frequencies missed the measured ones by 13% in the median and were mostly too high, most of all in the magnets Fe and FeSn, at 1.7 and 2.6 times the measured."}, "notes": ["BoltzTraP2 interpolated the bands from 228 irreducible k-points. The sums over the Fermi surface are at 300 K, without spin–orbit coupling. The plasma frequency is Drude's, unscreened. All electrons are taken to have one mean free path λ, which isn't calculated. Correlations that make electrons heavier are left out."], "structure": {"cell": {"a": 7.616, "c": 4.199}, "sites": [["Sr", "2c", "1/3", "2/3", 0], ["Zn", "3f", 0.1884, 0, 0], ["Zn", "3g", 0.6956, 0, 0.5], ["Si", "3g", 0.3562, 0, 0.5]], "relaxed_in": "r²SCAN", "starting_structure": "a calculated one, made by putting other elements into a structure from the Materials Project or the Crystallography Open Database and relaxing it with the learned potential PET-OMat"}, "values": {"plasma_frequency_eV": 2.99, "rms_fermi_velocity_1e5_m_per_s": 5.84, "resistivity_times_mean_free_path_1e-16_ohm_m2": 33.4, "lowest_plasma_frequency_eV": 2.1, "highest_plasma_frequency_eV": 4.25, "resistivity_times_mean_free_path_along_best_axis_1e-16_ohm_m2": 16.9, "resistivity_times_mean_free_path_along_worst_axis_1e-16_ohm_m2": 65.2}, "ground_state": {"method": "r²SCAN", "program": "dft", "energy_above_hull_meV_per_atom": 18, "magnetic_order": "none"}, "notes_on_the_results": {"notes": ["The plasma frequency is 2.10 eV in the ab plane and 4.25 along c, with a root mean square of 2.99. On their own k-mesh, these sums have 0.19 states per eV and atom at the Fermi level.", "The resistivity times λ is 65.2 × 10⁻¹⁶ Ω m² in the ab plane and 16.9 along c, with a harmonic mean of 33.4."]}, "run_times": {"this_property": ["r²SCAN single point with band energies (11 atoms, 250 k-points, bands at 42 k-points): 21 s on 4 vCPUs (AMD EPYC).", "r²SCAN single point with band energies, 4 runs (11 atoms, 250 k-points): from 9 s (bands at 108 k-points) to 25 s (bands at 320 k-points) on 16 vCPUs (AMD EPYC), summing to 68 s.", "BoltzTraP2, band interpolation and Boltzmann transport, 3 runs (11 atoms, 3 bands): from 3 s (42 irreducible k-points) to 3 s (228 irreducible k-points) on 4 vCPUs (AMD EPYC), summing to 9 s.", "Together these used 20 vCPU-minutes."]}}